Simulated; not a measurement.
{"formula": "AlAs", "space_group": "F-43m", "property": "the optical frequencies, with the atoms that move in each", "method": {"name": "lattice dynamics at Γ, starting from the crystal as relaxed in revTPSS", "program": "VASP 6.6.1", "run_in": "revTPSS", "as_run": ["VASP calculated the vibrations at Γ from displacements in revTPSS, for the relaxed crystal."], "in_general": "The harmonic frequencies at the zone centre of the primitive cell are calculated in the ground state's own method and magnetic order, for a metal or an insulator. They leave out the longitudinal shift, anharmonicity and the rest of the zone, so they can't show that a crystal is stable. Against 15 or more crystals' measurements, r²SCAN's and HSE06's highest frequency was typically 2 or 3% off, more if soft. Our DFT code gives the force constants, or VASP the forces on displaced atoms, from which our own scripts take them. The scripts impose the crystal's symmetry and the acoustic sum rule, and find the modes."}, "notes": ["VASP calculated the vibrations at Γ from displacements in revTPSS, for the relaxed crystal."], "values": {"lowest_optical_vibration_at_Γ_in_cm⁻¹": 351, "highest_vibration_at_Γ_without_the_longitudinal_shift_in_cm⁻¹": 351}, "structure": {"cell": {"a": 5.673}, "sites": [["Al", "4a", 0, 0, 0], ["As", "4c", 0.25, 0.25, 0.25]], "relaxed_in": "revTPSS", "starting_structure": "a measured one from the Crystallography Open Database"}, "notes_on_the_results": {"notes": ["Optical vibrations at Γ in cm⁻¹: 351 (×3). Its kinetic energy is 74% Al and 26% As. In a polar crystal these are the transverse frequencies.", "Each element's frequency in cm⁻¹, if one of its atoms moved in every primitive cell, all in step, with the other atoms held, as a root mean square over sites and directions: Al 301 and As 180. The root mean square of all the frequencies at Γ, with the three acoustic ones as zero, is 248 cm⁻¹."]}, "run_times": {"this_calculation": ["VASP, revTPSS forces in one displaced cell for Γ phonons, 2 runs (2 atoms, 7×7×7 k-mesh): 20 to 24 s each on 16 vCPUs (AMD EPYC)."]}}